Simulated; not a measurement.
{"formula": "Sr5RhAg2", "space_group": "C2/c", "property": "electric field gradients and quadrupole couplings", "method": {"name": "r²SCAN", "program": "dft", "known_error": "In our tests on 74 crystals, 83 quadrupole couplings of various elements lay typically 10% from the measured ones, and within 25% four times in five, though small ones can be far off."}, "notes": ["The gradients are for atoms at rest. Vzz is the tensor's principal value of largest size. A coupling is the size of eQVzz/h, for the isotope's tabulated quadrupole moment Q (Stone, IAEA, INDC(NDS)-0833, 2021). A site's number counts its element's sites in the structure's order."], "caution": "Some of these results are doubtful; see the notes after them.", "values": {"sites": {"Sr1": {"Vzz_1e21_V_per_m2": -3.35, "asymmetry": 0.88, "Vzz_axis": "at 32° to its shortest bond (to Ag)", "isotope": "87Sr", "quadrupole_coupling_size_MHz": 24.7, "highest_NQR_line_MHz": 3.85}, "Sr2": {"Vzz_1e21_V_per_m2": 3.04, "asymmetry": 0.61, "Vzz_axis": "at 85° to its shortest bond (to Rh)", "isotope": "87Sr", "quadrupole_coupling_size_MHz": 22.5, "highest_NQR_line_MHz": 3.63}, "Sr3": {"Vzz_1e21_V_per_m2": -5.43, "asymmetry": 0.16, "Vzz_axis": "at 25° to its shortest bond (to Rh)", "isotope": "87Sr", "quadrupole_coupling_size_MHz": 40.0, "highest_NQR_line_MHz": 6.66}, "Rh": {"Vzz_1e21_V_per_m2": -2.17, "asymmetry": 0.95}, "Ag": {"Vzz_1e21_V_per_m2": -2.73, "asymmetry": 0.95}}}, "structure": {"cell": {"a": 18.26, "b": 7.481, "c": 8.414, "beta": 97.18}, "sites": [["Sr", "4e", 0, 0.0802, 0.25], ["Sr", "8f", 0.0979, 0.3858, 0.9243], ["Sr", "8f", 0.2189, 0.0766, 0.3064], ["Rh", "4c", 0.25, 0.25, 0], ["Ag", "8f", 0.1023, 0.2037, 0.5728]], "relaxed_in": "r²SCAN", "starting_structure": "a calculated one from the Alexandria database"}, "ground_state": {"method": "r²SCAN", "program": "dft", "energy_above_hull_meV_per_atom": 48, "magnetic_order": "none"}, "notes_on_the_results": {"notes": ["At Rh and Ag, a coarser mesh of k-points may change the gradient by up to a quarter, or by 0.04 × 10²¹ V/m² where it is small.", "Where the asymmetry is near 1, Vzz's sign and axis say little."]}, "run_times": {"this_property": ["r²SCAN single point with electric field gradients, 2 runs (16 atoms): 38 s (162 k-points) and 52 s (360 k-points) on 16 vCPUs (Intel Xeon)."]}}